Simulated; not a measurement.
{"formula": "Zr2Fe3Co", "space_group": "R-3m", "property": "plasma frequency and Fermi velocity", "method": {"name": "r²SCAN", "program": "The DFT code and BoltzTraP2 26.3.1", "known_error": "In our tests on 28 metals, its plasma frequencies missed the measured ones by 13% in the median and were mostly too high, most of all in the magnets Fe and FeSn, at 1.7 and 2.6 times the measured."}, "notes": ["BoltzTraP2 interpolated the bands from 231 irreducible k-points. The sums over the Fermi surface are at 300 K, without spin–orbit coupling. The plasma frequency is Drude's, unscreened. All electrons are taken to have one mean free path λ, which isn't calculated. Correlations that make electrons heavier are left out.", "These are the figures of the magnetic order that is given, and can change much with that order.", "The remaining notes are on the crystal's structure and ground state.", "r²SCAN puts the magnetic metals Cr, Fe and Co too low in energy beside many of their compounds, so one that has been made can seem unstable, most of all where that element is among its competing phases.", "r²SCAN can give a metal moments that are too large, or that the real one lacks, and can choose the wrong order."], "values": {"plasma_frequency_eV": 3.74, "rms_fermi_velocity_1e5_m_per_s": 3.39, "resistivity_times_mean_free_path_1e-16_ohm_m2": 12.4, "lowest_plasma_frequency_eV": 3.68, "highest_plasma_frequency_eV": 3.86, "resistivity_times_mean_free_path_along_best_axis_1e-16_ohm_m2": 11.7, "resistivity_times_mean_free_path_along_worst_axis_1e-16_ohm_m2": 12.8, "spin_polarisation_of_current_percent": 17}, "structure": {"cell": {"a": 5.02, "c": 12.193}, "sites": [["Zr", "6c", 0, 0, 0.3747], ["Fe", "9d", 0.5, 0, 0.5], ["Co", "3a", 0, 0, 0]], "relaxed_in": "r²SCAN", "starting_structure": "a calculated one from the Alexandria database"}, "ground_state": {"method": "r²SCAN", "program": "dft", "energy_above_hull_meV_per_atom": 24, "magnetic_order": "ferrimagnetic"}, "notes_on_the_results": {"notes": ["The plasma frequency is 3.68 eV in the ab plane and 3.86 along c, with a root mean square of 3.74.", "The resistivity times λ is 12.8 × 10⁻¹⁶ Ω m² in the ab plane and 11.7 along c, with a harmonic mean of 12.4.", "The mean plasma frequency is 2.85 eV for the majority spin and 2.42 eV for the minority spin, which add in squares. In these sums the two spins have 0.32 and 0.37 states per eV and atom, with root-mean-square velocities of 3.80 and 2.98 × 10⁵ m/s. With one relaxation time, the current's spin polarisation is 17%, in favour of the majority spin."]}, "run_times": {"this_property": ["r²SCAN single point with band energies, 3 runs (6 atoms, 1,024 k-points, spin-polarised): from 12 s (bands at 111 k-points) to 16 s (bands at 320 k-points) on 16 vCPUs (AMD EPYC), summing to 42 s.", "BoltzTraP2, band interpolation and Boltzmann transport, 2 runs (6 atoms, 10 bands): 8 s (111 irreducible k-points) and 9 s (231 irreducible k-points) on 4 vCPUs (AMD EPYC).", "Together these used 12 vCPU-minutes."]}}